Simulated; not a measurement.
{"formula": "La4PtN2Te2", "space_group": "C2/m", "property": "band gap under pressure", "method": {"name": "r²SCAN+rVV10, from cells of slightly less and more volume with the shape and atoms relaxed, at 0 K", "program": "dft", "known_error": "In our tests of r²SCAN on nine mostly stiff crystals without moments, the gap's dE/d ln V was on average 1.0 eV from the measured one and its dE/dP 7 meV per GPa, though a soft crystal's error per GPa can be many times that."}, "notes": ["The slopes leave out spin–orbit coupling, which can change them.", "The remaining notes are on the crystal's structure and ground state.", "Without spin–orbit coupling, a narrow gap in r²SCAN+rVV10 of a compound of Sb, Te, Hg or Tl can be too wide as well as too narrow.", "With spin–orbit coupling a gap in r²SCAN+rVV10 is usually too narrow, so it needn't be nearer the real one than the gap without."], "caution": "Some of these results are doubtful; see the notes after them.", "structure": {"cell": {"a": 15.947, "b": 4.184, "c": 7.592, "beta": 109.61}, "sites": [["La", "4i", 0.2121, 0, 0.1589], ["La", "4i", 0.4625, 0, 0.2358], ["Pt", "2a", 0, 0, 0], ["N", "4i", 0.3274, 0, 0.0185], ["Te", "4i", 0.1299, 0, 0.5312]], "relaxed_in": "r²SCAN+rVV10", "starting_structure": "a calculated one from the Alexandria database"}, "values": {"gap_slope_with_pressure_meV_per_GPa": 0.6, "gap_slope_with_log_volume_eV": -0.03, "least_direct_gap_slope_with_log_volume_eV": -0.04, "hydrostatic_bulk_modulus_GPa": 59.0}, "ground_state": {"method": "r²SCAN+rVV10", "program": "dft", "energy_above_hull_meV_per_atom": 65, "band_gap_eV": 1.06, "band_gap_with_spin_orbit_eV": 0.9, "magnetic_order": "none"}, "notes_on_the_results": {"notes": ["With 2% less and more volume (steps of 0.02 in ln V), and the shape and atoms relaxed, the pressure changes by +1.24 and −1.12 GPa, which is a bulk modulus of 59.0 GPa. Each 1% of volume changes a by 0.39%, b by 0.25% and c by 0.35%, and the angles too.", "The r²SCAN+rVV10 gap changes by 0 meV when squeezed and by −1 meV when stretched, so dE/d ln V is −0.03 eV and dE/dP is 0.6 meV per GPa.", "The least direct gap changes by 0 meV when squeezed and by −2 meV when stretched, so its dE/d ln V is −0.04 eV and its dE/dP is 0.8 meV per GPa. The two sides differ, so that slope is rough.", "A slope of under 1 eV in the volume is within the method's error, so even its sign is unsure."]}, "run_times": {"this_property": ["r²SCAN+rVV10 relaxation in a fixed cell, 7 runs (9 atoms, 160 k-points): from 15 s (1 step) to 47 s (5 steps) on 16 vCPUs (Intel Xeon), summing to 3.2 min.", "r²SCAN+rVV10 single point with band energies, 3 runs (9 atoms, bands at 45 k-points): from 22 s (36 k-points) to 24 s (48 k-points) on 4 vCPUs (Intel Xeon), summing to 70 s.", "Together these used 56 vCPU-minutes."]}}